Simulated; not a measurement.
{"formula": "Cs3KNp2Se6", "space_group": "C2/m", "property": "Mössbauer parameters", "of": {"nucleus": "237Np"}, "method": {"name": "r²SCAN+rVV10", "program": "dft", "known_error": "In our tests its isomer shifts missed 6 measured ones by 6 mm/s on average, of a range of 92."}, "notes": ["The parameters are for atoms at rest. They are calculated with harder PAW data than usual. Velocities are for the γ ray of 59.54 keV. The coupling is eQVzz, for the ground level's tabulated quadrupole moment Q of +3886 mb (Stone, IAEA, INDC(NDS)-0833, 2021).", "The isomer shift is against NpAl₂, from the density at the nucleus by a straight line that is fitted to the measured shifts of 6 sites. So few sites, of which only one is in a metal, make the known error itself unsure. The one of Np(VI) was missed by 16 mm/s when it was left out of the fit. We haven't compared this nucleus's calculated couplings with measured ones.", "Spin–orbit coupling is left out, which can move the gradients at and beside Np. In our tests it moved some heavy elements' by next to nothing, and Bi's in Bi₂Se₃ by over half.", "The gradients are those of the magnetic state, whose order, uneven filling of the orbitals or slight distortion can give a site a gradient or an asymmetry that the structure's symmetry forbids.", "The remaining notes are on the crystal's structure and ground state.", "A partly filled 5f shell has several states in r²SCAN, and a calculation can end in one that is up to 0.1 eV per atom above the lowest, with another gap and another ranking of the magnetic orders.", "The ground state's moments on neptunium are the spins alone, without the orbital moments that spin–orbit coupling brings. The real moments on neptunium, and their order, may be quite different, or they may vanish.", "r²SCAN puts the filled 5f levels of neptunium too high and the empty ones too low, so the real gap may be much wider than r²SCAN's.", "With spin–orbit coupling a gap in r²SCAN+rVV10 is usually too narrow, so it needn't be nearer the real one than the gap without.", "r²SCAN+rVV10 can choose the wrong magnetic order, or give one to a crystal that really has none."], "caution": "The crystal's structure or ground state is in some doubt; see the notes after the results.", "values": {"sites": {"Np": {"isomer_shift_mm_per_s": 1, "quadrupole_coupling_mm_per_s": null}}}, "structure": {"cell": {"a": 20.718, "b": 4.337, "c": 9.767, "beta": 109.16}, "sites": [["Cs", "2a", 0, 0, 0], ["Cs", "4i", 0.3483, 0, 0.6705], ["K", "2c", 0, 0, 0.5], ["Np", "4i", 0.33, 0, 0.1676], ["Se", "4i", 0.1728, 0, 0.6421], ["Se", "4i", 0.1821, 0, 0.0433], ["Se", "4i", 0.4664, 0, 0.2433]], "relaxed_in": "r²SCAN+rVV10", "starting_structure": "a calculated one from the Alexandria database"}, "ground_state": {"method": "r²SCAN+rVV10", "program": "dft", "energy_above_hull_meV_per_atom": 3, "magnetic_order": "antiferromagnetic"}, "notes_on_the_results": {"notes": ["At Np the calculation gives a quadrupole coupling eQVzz of +21.45 mm/s, from Vzz = +11.0 along c and η = 0.51, with Vzz in 10²¹ V/m².", "No quadrupole coupling is given as a value, since the f shell may be partly filled, and this calculation can't be relied on for which of its orbitals are filled.", "No hyperfine field is given, since at Np it usually comes mostly from the 5f electrons' orbital moment, which needs spin–orbit coupling.", "The remaining notes are on the crystal's structure and ground state.", "The ground state's band edges weren't searched for again with spin–orbit coupling, so its gap with that may be too wide."]}, "run_times": {"this_property": ["r²SCAN+rVV10 single point with electric field gradients (24 atoms, 60 k-points, spin-polarised, 800 eV cutoff): 14 min on 32 vCPUs (AMD EPYC)."]}}